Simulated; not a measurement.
{"formula": "ZnSc2S4", "space_group": "Fd-3m", "property": "relaxed structure and ground state", "method": {"name": "PBE+D3", "program": "dft", "in_general": "The crystal is relaxed with density functional theory in a plane-wave PAW code, using PBE+D3, with spin. That is PBE, a GGA functional, with the D3(BJ) correction for dispersion forces. DFT starts from a learned potential's guess (PET-MAD or PET-OMat) where that lies near the starting structure, and from the starting structure too where the guess goes far. A few collinear magnetic orders are tried wherever a moment survives, and the relaxation keeps the starting symmetry unless such an order lowers it. All this is at 0 K, for perfectly ordered crystals, without zero-point energy, spin–orbit coupling or a Hubbard U."}, "values": {"volume_Å3_per_atom": 20.16, "density_g_per_cm3": 3.34, "formation_energy_eV_per_atom": -1.665, "band_gap_eV": 0.5, "least_direct_gap_eV": 0.5, "magnetic_order": "none"}, "structure": {"origin_choice": 2, "cell": {"a": 10.412}, "sites": [["Zn", "8a", 0.125, 0.125, 0.125], ["Sc", "16d", 0.5, 0.5, 0.5], ["S", "32e", 0.2545, 0.2545, 0.2545]], "relaxed_in": "PBE+D3", "starting_structure": "a calculated one from the Materials Project", "before_relaxation": {"space_group": "Fd-3m", "origin_choice": 2, "cell": {"a": 10.5}, "sites": [["Zn", "8a", 0.125, 0.125, 0.125], ["Sc", "16d", 0.5, 0.5, 0.5], ["S", "32e", 0.2544, 0.2544, 0.2544]]}}, "notes_on_the_results": {"notes": ["Relaxed ZnSc₂S₄: space group Fd-3m, 14 atoms in the primitive cell, 20.16 Å³ per atom, 3.34 g/cm³", "Neighbours: Zn has 4 S at 2.33 Å [ZnS₄ tetrahedron]. Sc has 6 S at 2.56 Å [ScS₆ octahedron]. S has 1 Zn at 2.33 Å and 3 Sc at 2.56 Å. The shortest Sc–Sc distance is 3.68 Å.", "Formation energy: −1.665 eV per atom, from hcp Zn (space group P6_3/mmc), hcp Sc (space group P6_3/mmc) and orthorhombic S₈ (space group Fddd).", "Magnetism: no moments survive from a start with parallel spins.", "Band gap (PBE+D3): 0.50 eV, direct, at Γ."]}, "run_times": {"this_calculation": ["PBE+D3 single point, 3 runs (14 atoms): from 4 s (128 k-points) to 6 s (3×3×3 k-mesh, spin-polarised) on 4 vCPUs (AMD EPYC), summing to 14 s.", "PBE+D3 relaxation (14 atoms, 4×4×4 k-mesh, 5 steps): 6 s on 4 vCPUs (AMD EPYC).", "PBE+D3 single point with band energies, 2 runs (14 atoms, 5×5×5 k-mesh): 4 s (bands at 2 k-points) and 6 s (bands at 32 k-points) on 4 vCPUs (AMD EPYC).", "s-dftd3, D3 dispersion energies at several volumes (14 atoms): 1 s on 4 vCPUs (AMD EPYC).", "Together these used 2.1 vCPU-minutes."]}}